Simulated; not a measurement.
{"formula": "AgCuFeF6", "space_group": "C2/c", "property": "altermagnetism and spin splitting", "method": {"name": "r²SCAN+U (U = 3 eV on Cu and 2.5 eV on Fe)", "program": "dft", "known_error": "Its classing of a given order agreed with a second analysis for all 137 antiferromagnets in our tests, so it is as sure as the calculated order and structure."}, "notes": ["These values belong to the calculated collinear order, which may well not be the real one, and another order would have others.", "The remaining notes are on the crystal's structure and ground state.", "In our tests on five chlorides and bromides, the gap in r²SCAN with a U was up to 1.5 eV too narrow. We have tested no fluoride, whose gap may be several eV too narrow.", "r²SCAN+U can choose the wrong magnetic order, or give one to a crystal that really has none.", "Where Cu is beyond divalent, the gap and the moments can be false: r²SCAN with a U gave both to LaCuO₃, whose films are paramagnetic metals (Wang et al., arXiv:2504.07369, 2025).", "With a U, an order of the d orbitals can distort a crystal far more than it really does."], "structure": {"cell": {"a": 5.205, "b": 9.325, "c": 10.17, "beta": 90.83}, "sites": [["Ag", "4a", 0, 0, 0], ["Cu", "4e", 0, 0.3299, 0.25], ["Fe", "4e", 0, 0.6628, 0.25], ["F", "8f", 0.1365, 0.4906, 0.6454], ["F", "8f", 0.1893, 0.1867, 0.6505], ["F", "8f", 0.1988, 0.1818, 0.1384]], "relaxed_in": "r²SCAN+U (U = 3 eV on Cu and 2.5 eV on Fe)", "starting_structure": "a calculated one from the Alexandria database"}, "values": {"is_altermagnet": false, "largest_spin_moment_within_a_sphere_μB": 4.05}, "ground_state": {"method": "r²SCAN+U", "program": "dft", "energy_above_hull_meV_per_atom": 40, "magnetic_order": "antiferromagnetic"}, "notes_on_the_results": {"notes": ["In the calculated order, spins are parallel out to 3.03 Å, and opposed in all of the Cu–Fe pairs at 3.10 Å. The real crystal's pattern can be another.", "It isn't an altermagnet, since a translation takes one spin's atoms to the other's, which makes the two spins' bands the same at every k-point. None of the orders that were searched is one.", "The remaining notes are on the crystal's structure and ground state.", "The crystal's relaxation began in space group P-31c with 18 atoms in the primitive cell, and didn't keep that symmetry."]}}